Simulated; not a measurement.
{"formula": "ZnTa2O6", "space_group": "Imm2", "property": "elastic stiffness", "method": {"name": "r²SCAN, from the stresses under strains of about 1% with the atoms relaxed, at 0 K", "program": "dft", "known_error": "In our tests of r²SCAN on semiconductors and insulators without moments, the bulk modulus was typically 6% from the measured one (167 crystals), and the shear modulus 4%, mostly too high (57)."}, "notes": ["The constants are the independent ones, in Voigt's notation, with x along a and y in the plane of a and b.", "The first three moduli are a polycrystal's, as Hill's means of Reuss's and Voigt's bounds, and they give the sound speeds and the Debye temperature. The hydrostatic bulk modulus is a single crystal's, in the limit of zero pressure. The minimum conductivity is Cahill's estimate of what vibrations alone would carry in the same solid fully disordered, at high temperature, and isn't the crystal's.", "An elastically stable crystal can still have unstable vibrations.", "The values leave out spin–orbit coupling.", "The remaining notes are on the crystal's structure and ground state.", "In a wide-gap oxide of Ti, V, Nb, Ta, Mo or W, the gap in r²SCAN is typically 0 to 15% below the measured edge of absorption, by our tests."], "caution": "Some of these results are doubtful; see the notes after them.", "values": {"bulk_modulus_GPa": 192, "shear_modulus_GPa": 80.2, "young_modulus_GPa": 211, "poisson_ratio": 0.32, "elastically_stable": true, "elastic_constants_GPa": {"C11": 406, "C12": 48.8, "C13": 177, "C22": 417, "C23": 82.4, "C33": 296, "C44": 80.0, "C55": 77.8, "C66": 33.0}, "density_g_per_cm3": 8.01, "hydrostatic_bulk_modulus_GPa": 191, "bulk_modulus_bounds_GPa": [191, 193], "shear_modulus_bounds_GPa": [68.1, 92.3], "universal_anisotropy_index": 1.8, "bulk_over_shear_modulus": 2.39, "young_moduli_along_x_y_z_GPa": [301, 395, 210], "linear_compressibilities_along_x_y_z_per_TPa": [1.34, 1.83, 2.06], "longitudinal_sound_speed_km_per_s": 6.11, "transverse_sound_speed_km_per_s": 3.16, "mean_sound_speed_km_per_s": 3.54, "debye_temperature_K": 460, "minimum_lattice_thermal_conductivity_W_per_m_K": 1.3}, "structure": {"cell": {"a": 5.625, "b": 7.483, "c": 5.152}, "sites": [["Zn", "2a", 0, 0, 0], ["Ta", "4d", 0, 0.2562, 0.468], ["O", "2a", 0, 0, 0.6196], ["O", "2b", 0, 0.5, 0.352], ["O", "8e", 0.2277, 0.1842, 0.1815]], "relaxed_in": "r²SCAN", "starting_structure": "a calculated one from the Alexandria database"}, "ground_state": {"method": "r²SCAN", "program": "dft", "energy_above_hull_meV_per_atom": 47, "magnetic_order": "none"}, "notes_on_the_results": {"notes": ["The crystal is so anisotropic that its polycrystal's shear modulus, and what follows from that, is only a rough guide.", "The remaining notes are on the crystal's structure and ground state.", "The crystal lies 47 meV per atom above another structure of this formula, a measured one (COD 2002311) in space group Pbcn."]}, "run_times": {"this_property": ["r²SCAN relaxation in a fixed cell for the elastic constants, 6 runs (9 atoms, 192 k-points): from 12 s to 16 s (both of those: 6 steps) on 16 vCPUs (AMD EPYC), summing to 83 s.", "r²SCAN relaxation in a fixed cell for the elastic constants (9 atoms, 192 k-points, 2 steps): 15 s on 4 vCPUs (AMD EPYC).", "Together these used 23 vCPU-minutes."]}}